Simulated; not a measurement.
{"formula": "Sc4FePd3", "space_group": "P4/mmm", "property": "magnetic ground state among collinear orders", "method": {"name": "r²SCAN", "program": "dft", "known_error": "On metals of V to Ni other than oxides and halides in our tests, it told rightly whether a magnet has a net moment or is an antiferromagnet in 82 of 96, made strong magnets' net moments 14% too large on average, and gave moments to 13 of 22 that have no magnetic order. Its competing phases and elements may have used any of our builds. Put on one zero, their energies agreed within 0.13 meV per atom in nine of ten, but about one magnetic run in fifty ended in another state."}, "notes": ["The moments are spins alone, and a site's is that within a sphere whose radius is about 0.4 of its atom's shortest bond.", "A label such as Sc1 counts that element's sites, in the structure's order.", "Moments that are too large can reverse the polarisation's sign, as they do in iron.", "r²SCAN puts the magnetic metals Cr, Fe and Co too low in energy beside many of their compounds, so one that has been made can seem unstable, most of all where that element is among its competing phases.", "In our tests r²SCAN made most magnetic metals' net moments too large, a few by over half. A weak moment can be several times too large, and even a large one may not be real."], "caution": "Some of these results are doubtful; see the notes after them.", "structure": {"cell": {"a": 3.278, "c": 13.019}, "sites": [["Sc", "2g", 0, 0, 0.1187], ["Sc", "2g", 0, 0, 0.3734], ["Fe", "1c", 0.5, 0.5, 0], ["Pd", "1d", 0.5, 0.5, 0.5], ["Pd", "2h", 0.5, 0.5, 0.252]], "relaxed_in": "r²SCAN", "starting_structure": "a calculated one from the Alexandria database"}, "values": {"magnetic_order": "ferromagnetic", "kind_of_order_is_decided_in_this_method": false, "net_moment_μB_per_formula_unit": 1.24, "magnetisation_T": 0.1, "site_moments_μB": {"Sc1": -0.3, "Fe": 2.27, "Pd1": 0.03}, "spin_polarisation_at_fermi_level_percent": -21, "list_of_orders": [{"order": "parallel spins", "energy_meV_per_magnetic_atom": 0}, {"order": "spins opposed in none of the Fe–Fe pairs at 3.28 Å, none at 4.64 Å and all at 12.99 Å", "energy_meV_per_magnetic_atom": 4.7}, {"order": "spins opposed in 1/4 of the Fe–Fe pairs at 3.28 Å, half at 4.64 Å and none at 12.99 Å", "energy_meV_per_magnetic_atom": 68}, {"order": "spins opposed in half of the Fe–Fe pairs at 3.28 Å, all at 4.64 Å and all at 12.99 Å", "energy_meV_per_magnetic_atom": 75}, {"order": "spins opposed in all of the Fe–Fe pairs at 3.28 Å, none at 4.64 Å and none at 12.99 Å (1.5 μB on Fe)", "energy_meV_per_magnetic_atom": 121}]}, "ground_state": {"method": "r²SCAN", "program": "dft", "energy_above_hull_meV_per_atom": 54}, "notes_on_the_results": {"notes": ["By their coarse meshes of k-points, the list's energies can be several meV off.", "The polarisation is averaged over about 0.1 eV, and is negative since it favours the minority spin.", "The magnetic order is undecided, since the lowest states are too close to rank with confidence. One of them has opposed spins and no net moment, and the values are for another. The opposed moments on Sc are too small to count in the order's name, and over 0.5 μB they would make it ferrimagnetic.", "This is the lowest state found from 13 collinear starts. The list's distances and energies, per Fe, are from rougher runs with fewer k-points, on the structure relaxed from parallel spins. With the two compared states relaxed and with the full k-points, the best other state lies 1.4 meV per Fe higher. The list leaves out further states, from +85 up."]}}